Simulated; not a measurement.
{"formula": "C5H4MnN2O5", "space_group": "P2_1", "property": "electric field gradients and quadrupole couplings", "method": {"name": "r²SCAN+rVV10", "program": "dft", "known_error": "In our tests on 74 crystals, none a known magnet or with a U, 83 quadrupole couplings lay typically 10% from the measured ones, but small ones can be far off, and in four salts with nearly degenerate d orbitals Fe's Mössbauer splittings were mostly 1.6 to 3 times too large."}, "notes": ["The gradients are for atoms at rest. Vzz is the tensor's principal value of largest size. A coupling is the size of eQVzz/h, for the isotope's tabulated quadrupole moment Q (Stone, IAEA, INDC(NDS)-0833, 2021). A site's number counts its element's sites in the structure's order.", "The gradients are those of the magnetic state, whose order, uneven filling of the orbitals or slight distortion can give a site a gradient or an asymmetry that the structure's symmetry forbids. Where it makes a site's atoms differ, the largest is given. An NQR line leaves out the hyperfine field of that order, which would split it.", "Our tests had no ²H, and no ¹⁴N in a molecule. Where water or a CH₃, NH₃ or NH₄ group turns, a measured coupling is an average, and can be far smaller.", "The remaining notes are on the crystal's structure and ground state.", "Without a U, the gap in r²SCAN+rVV10 of a compound with moments on an open d shell can be several times too narrow.", "r²SCAN+rVV10 can choose the wrong magnetic order, or give one to a crystal that really has none."], "structure": {"cell": {"a": 7.035, "b": 7.152, "c": 7.728, "beta": 117.66}, "sites": [["Mn", "2a", 0.2183, -0.002, 0.3438], ["C", "2a", 0.0667, 0.3241, 0.044], ["C", "2a", 0.1184, 0.7422, 0.6193], ["C", "2a", 0.147, 0.8213, 0.9644], ["C", "2a", 0.2211, 0.7885, 0.8292], ["C", "2a", 0.4916, 0.8503, 0.1183], ["O", "2a", 0.0657, 0.1718, 0.4623], ["O", "2a", 0.0778, 0.3928, 0.8994], ["O", "2a", 0.2295, 0.2571, 0.1918], ["O", "2a", 0.231, 0.7757, 0.5328], ["O", "2a", 0.4559, 0.5325, 0.4479], ["N", "2a", 0.3177, 0.8616, 0.1418], ["N", "2a", 0.4394, 0.8099, 0.9316], ["H", "2a", 0.3552, 0.6127, 0.4688], ["H", "2a", 0.3447, 0.3654, 0.7693], ["H", "2a", 0.3747, 0.4299, 0.3621], ["H", "2a", 0.4531, 0.2929, 0.1228]], "relaxed_in": "r²SCAN+rVV10", "starting_structure": "a measured one from the Crystallography Open Database"}, "values": {"sites": {"Mn": {"Vzz_1e21_V_per_m2": 2.91, "asymmetry": 0.45, "Vzz_axis": "towards a neighbouring O", "isotope": "55Mn", "quadrupole_coupling_size_MHz": 23.2, "highest_NQR_line_MHz": 6.72}, "C1": {"Vzz_1e21_V_per_m2": 3.44, "asymmetry": 0.32}, "C2": {"Vzz_1e21_V_per_m2": 3.26, "asymmetry": 0.24}, "C3": {"Vzz_1e21_V_per_m2": -1.34, "asymmetry": 0.19}, "C4": {"Vzz_1e21_V_per_m2": -1.95, "asymmetry": 0.5}, "C5": {"Vzz_1e21_V_per_m2": -2.44, "asymmetry": 0.32}, "O1": {"Vzz_1e21_V_per_m2": -13.4, "asymmetry": 0.5, "isotope": "17O", "quadrupole_coupling_size_MHz": 8.32, "highest_NQR_line_MHz": 2.39}, "O2": {"Vzz_1e21_V_per_m2": -12.2, "asymmetry": 0.56, "isotope": "17O", "quadrupole_coupling_size_MHz": 7.56, "highest_NQR_line_MHz": 2.15}, "O3": {"Vzz_1e21_V_per_m2": -12.2, "asymmetry": 0.77, "isotope": "17O", "quadrupole_coupling_size_MHz": 7.57, "highest_NQR_line_MHz": 2.08}, "O4": {"Vzz_1e21_V_per_m2": -14.0, "asymmetry": 0.63, "isotope": "17O", "quadrupole_coupling_size_MHz": 8.69, "highest_NQR_line_MHz": 2.45}, "O5": {"Vzz_1e21_V_per_m2": -13.9, "asymmetry": 0.67, "isotope": "17O", "quadrupole_coupling_size_MHz": 8.63, "highest_NQR_line_MHz": 2.41}, "N1": {"Vzz_1e21_V_per_m2": -6.43, "asymmetry": 0.2, "isotope": "14N", "quadrupole_coupling_size_MHz": 3.18, "highest_NQR_line_MHz": 2.54}, "N2": {"Vzz_1e21_V_per_m2": -3.26, "asymmetry": 0.75, "isotope": "14N", "quadrupole_coupling_size_MHz": 1.61, "highest_NQR_line_MHz": 1.51}, "H1": {"Vzz_1e21_V_per_m2": 3.37, "asymmetry": 0.13, "isotope": "2H", "quadrupole_coupling_size_MHz": 0.233, "highest_NQR_line_MHz": 0.182}, "H2": {"Vzz_1e21_V_per_m2": 2.86, "asymmetry": 0.07, "isotope": "2H", "quadrupole_coupling_size_MHz": 0.197, "highest_NQR_line_MHz": 0.152}, "H3": {"Vzz_1e21_V_per_m2": 3.58, "asymmetry": 0.13, "isotope": "2H", "quadrupole_coupling_size_MHz": 0.247, "highest_NQR_line_MHz": 0.194}, "H4": {"Vzz_1e21_V_per_m2": 2.82, "asymmetry": 0.12, "isotope": "2H", "quadrupole_coupling_size_MHz": 0.195, "highest_NQR_line_MHz": 0.152}}}, "ground_state": {"method": "r²SCAN+rVV10", "program": "dft", "energy_above_hull_meV_per_atom": 126, "magnetic_order": "antiferromagnetic"}, "notes_on_the_results": {"notes": ["By Löwdin's projections, Mn's d orbitals hold 5.21 electrons, and dxy + dx²−y² − (dxz + dyz)/2 − dz² is +0.04, with z along the axis of Vzz. These counts move charge from anions to cations, so they compare only between sites with like neighbours, and to about 0.03 electron. A positive imbalance makes Vzz more positive, but uneven p orbitals, which aren't counted, often outweigh it."]}, "run_times": {"this_property": ["r²SCAN+rVV10 single point with electric field gradients (34 atoms, 120 k-points, spin-polarised): 82 s on 16 vCPUs (AMD EPYC).", "r²SCAN+rVV10 single point (34 atoms, 120 k-points, spin-polarised): 1.7 min on 16 vCPUs (AMD EPYC).", "Together these used 49 vCPU-minutes."]}}